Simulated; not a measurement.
{"series": "Liners between two crystals of CoAl(110)", "what_changes": "the liner, which is one sheet, a film of about 1 nm, or a few such films", "about": "These values are gathered from the members' own records, and the series may have further members that aren't given here. A pair of members is compared in the methods that have both. The methods disagree on it if two put it in opposite orders, each by more than any stated margin, and it's otherwise too close to tell if one is within that margin. Signs are counted likewise. A percentage is null where the mean size is within the margin. Agreement between methods doesn't show that they're right.", "quantities": [{"quantity": "the specific resistance at 300 K, in fΩ m²", "methods_and_checks": [{"for": ["4 atomic planes of Ru(0001)", "4 atomic planes of Ta(110)", "4 atomic planes of TiN(001)", "7 atomic planes of N-terminated TiN(111)", "7 atomic planes of N-terminated rock-salt TaN(111)", "7 atomic planes of Ta-terminated rock-salt TaN(111)", "7 atomic planes of Ti-terminated TiN(111)", "one sheet of graphene"], "about": "Landauer transmission at zero bias between perfect leads, by plane-wave DFT, with every method on one structure. The value is 1/G − (1/G₁ + 1/G₂)/2, where G₁ and G₂ are the ballistic conductances of the two leads alone. This method missed its lab check. On sharp joins of 27 pairs of elemental metals, the main method differed from the resistances measured in cold, mostly sputtered multilayers by a factor of 1.8 on average, with 16 too high, and several off by over threefold. A magnet counted by a quarter of the sum of its two spins' resistances. Without the 4 pairs that mix most in those samples the mean factor was 1.6. Where two pairs' measurements differ by over 75%, it ordered them rightly 83% of the time. Through a layer of h-BN it was many orders of magnitude under the one measurement, whose transferred sheet may not have been in clean contact. We found no usable measurement for a conducting liner, a residue or a compound's join."}, {"for": ["about 10 Å of melt-quenched TaN", "about 10 Å of melt-quenched TiN"], "about": "Landauer transmission at zero bias between perfect leads, by plane-wave DFT, with every method on one structure. The value is 1/G − (1/G₁ + 1/G₂)/2, where G₁ and G₂ are the ballistic conductances of the two leads alone. Each quenched film is another random sample. In our first ten, a film's three samples spanned a median 19% in resistance, and 5% (but up to 42%) in rigid work. So a difference of that size between members may be chance, however well the methods agree on it. This method missed its lab check. On sharp joins of 27 pairs of elemental metals, the main method differed from the resistances measured in cold, mostly sputtered multilayers by a factor of 1.8 on average, with 16 too high, and several off by over threefold. A magnet counted by a quarter of the sum of its two spins' resistances. Without the 4 pairs that mix most in those samples the mean factor was 1.6. Where two pairs' measurements differ by over 75%, it ordered them rightly 83% of the time. Through a layer of h-BN it was many orders of magnitude under the one measurement, whose transferred sheet may not have been in clean contact. We found no usable measurement for a conducting liner, a residue or a compound's join."}], "members": [{"member": "4 atomic planes of Ru(0001)"}, {"member": "4 atomic planes of Ta(110)"}, {"member": "4 atomic planes of TiN(001)"}, {"member": "7 atomic planes of N-terminated TiN(111)"}, {"member": "7 atomic planes of N-terminated rock-salt TaN(111)"}, {"member": "7 atomic planes of Ta-terminated rock-salt TaN(111)"}, {"member": "7 atomic planes of Ti-terminated TiN(111)"}, {"member": "about 10 Å of melt-quenched TaN"}, {"member": "about 10 Å of melt-quenched TiN"}, {"member": "one sheet of graphene"}]}, {"quantity": "the work of adhesion (the least, where several interfaces were parted), in J/m²", "methods_and_checks": ["Plane-wave DFT, at 0 K, with the other methods as single points. Works of adhesion missed our lab check, on 12 similar pairs, nearly all with Cu. Clean cells at 0 K differed from the measurements, most of which were made hot, by 99% of their size on average (10 too high)."], "members": [{"member": "4 atomic planes of Ru(0001)"}, {"member": "4 atomic planes of Ta(110)"}, {"member": "4 atomic planes of TiN(001)"}, {"member": "7 atomic planes of N-terminated TiN(111)"}, {"member": "7 atomic planes of N-terminated rock-salt TaN(111)"}, {"member": "7 atomic planes of Ta-terminated rock-salt TaN(111)"}, {"member": "7 atomic planes of Ti-terminated TiN(111)"}, {"member": "one sheet of graphene"}]}, {"quantity": "the least rigid work of separation that was found, in J/m²", "methods_and_checks": ["Plane-wave DFT, at 0 K, with the other methods as single points. Each quenched film is another random sample. In our first ten, a film's three samples spanned a median 19% in resistance, and 5% (but up to 42%) in rigid work. So a difference of that size between members may be chance, however well the methods agree on it. The stack is parted at the weakest rigid cut that was found, which may run through the film, along one of its faces or just inside a lead. The rigid work of separation leaves each half's atoms as they were. Works of adhesion missed our lab check, on 12 similar pairs, nearly all with Cu. Clean cells at 0 K differed from the measurements, most of which were made hot, by 99% of their size on average (10 too high)."], "members": [{"member": "about 10 Å of melt-quenched TaN"}, {"member": "about 10 Å of melt-quenched TiN"}]}]}